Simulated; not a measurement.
{"step": "CHCCCHCHC* → CCHCHC* + CHC*", "covered_by": "O*, 6 in the cell, or 5.6 a nm²", "face": "Rh(211)", "about": "Part of a network of reactions for the thermal atomic layer deposition of Rh on itself. The slab was cut from the crystal at rev-vdW-DF2's lattice (a = 3.811 Å), and is 8.4 Å thick, with its lowest 50% of atoms held. It has (111) terraces three atoms wide, between (100) steps. In rev-vdW-DF2's tests of this slab with Cl, CO and an adatom, a finer k-mesh than the energies' moved an energy of adsorption by up to 0.02 eV (1.3%), a wider cell (where the site was the same) by 0.006 eV (0.4%), and more held layers by 0.03 eV (1.7%), where the percentages are of those energies' mean size. The clean slab has no moment in rev-vdW-DF2, but r²SCAN+rVV10 has a magnetic state that is 2 meV an atom lower, which isn't used.", "method": "Plane-wave PAW DFT in our DFT code. rev-vdW-DF2 made the structures and vibrations, from starts that learned potentials proposed, and r²SCAN+rVV10, optB88-vdW and RPBE are single points on those structures. optB88-vdW is close kin to rev-vdW-DF2, so their agreement shows little. RPBE has no dispersion, so it binds large fragments too weakly, to the slab and to each other. A star marks what is adsorbed. Energies are electronic, with no zero-point energy unless they say so. PET-MAD ran with D3 dispersion. The slab is Rh72, with its lowest 36 atoms held, in a cell of 1.07 nm² by 25 Å, with a dipole correction. Its k-mesh is 2×2 shifted for structures and 3×3 for energies, which are extrapolated from a Gaussian smearing of 0.2 eV. Each energy had a search for lower electronic states. rev-vdW-DF2's also tested for a magnet, and the other methods have spin only where it found one. In a bond or a structure the slab's atoms are marked (s) and the layer's (l), and z is from the slab's highest atom under the layer alone. Atoms count as bonded within 1.22 times the sum of their covalent radii plus 0.1 Å, and hollows of different stacking aren't told apart. Wavenumbers are with the slab held still, so by the reduced mass the stretch of a bond to one of its atoms is too low, by up to about half where that atom is much the lighter. The layer is held still too, so the stretch of a heavy atom's bond to one of its light atoms can be several times too low. The layer's copies are spectators, and whatever the equation names is added to them. Every structure has that same count, which stay whole on the slab but are arranged anew, and its energy is taken against the layer alone, as its own search arranged it, which needn't be the lowest way. What is added can squeeze the spectators into the rest of a small cell, which can cost more than on a wide face at this coverage. Only a metal atom that is added, bare or in a complex, may bond to spectators, and not if one of its ligands is their like. Any other bond to one counts as another species, and so as another step. Whether such a layer would form, or last at a process's temperature, isn't tested here. Each reactant and product is at its lowest found, in a cell of its own with the whole layer.", "the_layer_alone_in_rev-vdW-DF2": {"copies_by_their_bonds": {"O to 3 Rh": 6}}, "search": "The learned potential PET-MAD began 18 scans and 40 guesses with the bonds half made, tried tops in 64 further arrangements of the spectators, and refined the lowest. DFT tried 3 of its lowest paths, and a lower one may exist. Moves between sites, of the spectators too, are taken to be faster than the step.", "known_errors": ["Against 15 barriers of small molecules on Ru, Rh, Ir and NiAl, derived from measurements (three are those of functionals that match molecular beams, one of them RPBE), the mean absolute error was 0.41 eV (46% of the mean size) in rev-vdW-DF2, 0.50 (55%) in r²SCAN+rVV10, 0.35 (39%) in optB88-vdW and 0.16 (18%) in RPBE. On average rev-vdW-DF2 put the 7 from the gas 0.56 eV (77%) too low, the 5 splittings on the surface 0.29 eV (31%) too low and the 3 recombinations 0.28 eV (22%) too high. In rev-vdW-DF2, 29 differences between them of over 0.2 eV (0.87 on average) were 58% off, and 86% had the right sign. So rev-vdW-DF2 missed our pass mark (0.2 eV and 25%, with differences under 50% off and 85% right in sign). RPBE met it. Trends between faces are barely tested. No measured case had a halogen, a precursor or a large ligand, or was on Mo or a silicide.", "That check is of clean faces. Among spectators only two values were checked, water's binding among O on Ru and CO's barrier to burning among O on Rh (with 0.44 of a layer, against the measured 0.5), and the mean absolute error was 0.18 eV (20% of the mean size) in rev-vdW-DF2, 0.33 (37%) in r²SCAN+rVV10, 0.18 (21%) in optB88-vdW and 0.27 (30%) in RPBE. These are too few for a pass.", "A lower arrangement may exist. A fragment that is no step's reactant has seldom had such a start.", "Of 161 random states and tops on covered faces, a search twice as long from another seed found one lower by over 0.1 eV for 29 (18%), by 1.12 eV at most, and only a higher one for 25. It found one for 1 of the 2 that had none.", "In 14 random cases with no spin in the narrower cells, VASP's r²SCAN+rVV10 gave the saddles' heights over their two ends within 0.008 eV of this program's on average (1.0% of their mean size), and 0.04 eV at worst."], "outcome": "The top is a saddle that was converged on DFT's forces, with a negative curvature along its mode. DFT relaxations from its two sides gave the structures before and after it. Those could stop at 0.05 eV/Å, so either may be a shelf and no true minimum.", "top_above_the_reactants_eV": {"covered": {"rev-vdW-DF2": 1.09, "r²SCAN+rVV10": 1.11, "optB88-vdW": 1.1, "RPBE": 1.04, "range": "0.07 eV, 6% of their mean size (0.02 eV without RPBE)"}, "clean": {"rev-vdW-DF2": 1.06, "r²SCAN+rVV10": 1.03, "optB88-vdW": 1.18, "RPBE": 1.32}}, "top_above_the_products_eV": {"covered": {"rev-vdW-DF2": 1.57, "r²SCAN+rVV10": 1.66, "optB88-vdW": 1.53, "RPBE": 1.58, "range": "0.13 eV, 8% of their mean size (0.13 eV without RPBE)"}, "clean": {"rev-vdW-DF2": 1.76, "r²SCAN+rVV10": 1.9, "optB88-vdW": 1.74, "RPBE": 1.79}}, "reaction_energy_eV": {"covered": {"rev-vdW-DF2": -0.49, "r²SCAN+rVV10": -0.55, "optB88-vdW": -0.43, "RPBE": -0.54, "range": "0.12 eV, 24% of their mean size (0.12 eV without RPBE)", "signs": "agree"}, "clean": {"rev-vdW-DF2": -0.69, "r²SCAN+rVV10": -0.87, "optB88-vdW": -0.56, "RPBE": -0.48}}, "rise_of_the_top_from_the_clean_face_eV": {"rev-vdW-DF2": 1.15, "r²SCAN+rVV10": 1.35, "optB88-vdW": 1.13, "RPBE": 1.02, "range": "0.33 eV, 28% of their mean size (0.22 eV without RPBE)", "signs": "agree"}, "rates": {"about": "By transition-state theory, at kT/h over the highest in free energy of the top and the two sides, with no tunnelling, diffusion or count of equivalent paths. Where two fragments meet, a constant is per site, and is to be multiplied by both coverages. The adsorbate's atoms vibrate harmonically on a rigid slab, with imaginary modes and those under 50 cm⁻¹ raised to that, which understates the entropy of what is loosely bound. They leave out the layer's own vibrations and the entropy of its arrangements.", "°C": [200, 300, 400], "forward": {"rev-vdW-DF2_zero_point_change_to_the_top_eV": -0.08, "rev-vdW-DF2_prefactor_over_the_top_at_300_°C_per_s": "1.7e+13", "log10_rate_constant_per_s": {"rev-vdW-DF2": [2.4, 4.4, 5.7], "r²SCAN+rVV10": [2.1, 4.1, 5.5], "optB88-vdW": [2.3, 4.3, 5.7], "RPBE": [2.9, 4.7, 6.1], "range": [0.8, 0.6, 0.6], "range_without_RPBE": [0.3, 0.3, 0.2]}}, "backward": {"rev-vdW-DF2_zero_point_change_to_the_top_eV": -0.04, "rev-vdW-DF2_prefactor_over_the_top_at_300_°C_per_s": "1.9e+13", "log10_rate_constant_per_s": {"rev-vdW-DF2": [-3.1, -0.2, 1.9], "r²SCAN+rVV10": [-4.0, -0.9, 1.2], "optB88-vdW": [-2.6, 0.2, 2.2], "RPBE": [-3.2, -0.3, 1.8], "range": [1.4, 1.1, 1.0], "range_without_RPBE": [1.4, 1.1, 1.0]}}}, "in_rev-vdW-DF2": {"apart": {"CHCCCHCHC*": "C to 4 Rh; C to 1 Rh (×2); C to 2 Rh (×3)", "CHC*": "C to 3 Rh; C to 2 Rh", "CCHCHC*": "C to 3 Rh; C to 1 Rh (×2); C to 4 Rh"}, "along_the_path": {"before": {"eV_against_the_top_on_the_structures_mesh": -1.07, "parting_C6–C7_Å": 1.4, "bonded": "C to 4 Rh; C to 1 Rh (×2); C to 2 Rh (×3)"}, "top": {"eV_against_the_top_on_the_structures_mesh": 0.0, "parting_C6–C7_Å": 1.93, "bonded": "C to 4 Rh; C to 3 Rh (×2); C to 2 Rh"}, "after": {"eV_against_the_top_on_the_structures_mesh": -1.04, "parting_C6–C7_Å": 2.79, "bonded": "C to 4 Rh; C to 3 Rh (×2); C to 2 Rh"}}, "at_the_top": {"bonds_to_the_slab_Å": {"C1–Rh(s)": [1.97, 2.08, 2.13, 2.25], "C6–Rh(s)": [1.91, 1.97, 2.1], "C7–Rh(s)": [1.98, 2.06, 2.18], "C8–Rh(s)": [2.01, 2.13]}, "own_bonds_Å": {"C1–C2": 1.44, "C2–H3": 1.09, "C2–C4": 1.38, "C4–H5": 1.09, "C4–C6": 1.43, "C6–C7": 1.93, "C7–C8": 1.42, "C8–H9": 1.1}, "bader_charge_e": -0.88, "bader_charges_e": {"C1": -0.38, "C2": 0.0, "H3": 0.08, "C4": -0.01, "H5": 0.09, "C6": -0.28, "C7": -0.28, "C8": -0.19, "H9": 0.09}, "work_function_eV": {"the_layer_alone": 5.67, "with_it": 5.17}, "wavenumbers_cm-1": "101i 153 256 266 309 322 339 372 421 439 517 558 587 693 713 790 861 979 1061 1099 1148 1157 1345 1398 2998 3061 3093", "to_the_nearest_spectators_Å": ["C8–O(l) 3.52", "C8–O(l) 3.57", "C1–O(l) 3.75"], "structure_Å": "C1 0.00 0.00 0.11; C2 0.56 0.59 1.30; H3 0.94 -0.05 2.10; C4 0.63 1.96 1.34; H5 0.99 2.54 2.20; C6 0.15 2.60 0.16; C7 -1.76 2.61 -0.07; C8 -2.42 1.77 0.85; H9 -2.38 1.87 1.95; Rh(s) -0.68 1.50 -1.42; Rh(s) 1.31 -0.19 -1.55; Rh(s) -2.08 -0.18 0.08; Rh(s) 0.00 -1.96 -0.11; Rh(s) 1.85 2.47 -0.83; Rh(s) -0.41 4.15 -0.80; Rh(s) -2.87 3.22 -1.60; Rh(s) -4.19 1.49 -0.06; O(l) -5.93 1.49 0.93; O(l) -3.26 -1.69 0.64; O(l) 0.20 -3.68 0.82"}}, "run_times": ["a search for a fragment's layers with the learned potential PET-MAD (97 atoms): 5,657 s on 16 vCPUs (AMD EPYC).", "anneals by molecular dynamics, and relaxations with a learned potential, and not DFT (78 atoms): 107 s on one shared H100.", "relaxations with a learned potential, and not DFT (78 atoms): 2 s on one shared H100.", "rev-vdW-DF2 relaxation of a slab in our DFT code, 5 runs (78 atoms): 67 to 138 s each on 16 vCPUs (AMD EPYC).", "rev-vdW-DF2 single point on a slab in our DFT code, with a search for lower electronic states, 3 runs (78 to 87 atoms): 56 to 490 s each on 16 vCPUs (AMD EPYC, Intel Xeon).", "a search for a fragment's poses with the learned potential PET-MAD (81 atoms): 1,140 s on 16 vCPUs (Intel Xeon).", "a search for a step's saddles with the learned potential PET-MAD, 2 runs (81 to 87 atoms): 691 to 816 s each on 16 vCPUs (AMD EPYC, Intel Xeon).", "a search for a fragment's poses among spectators with the learned potential PET-MAD (87 atoms): 491 s on 16 vCPUs (AMD EPYC).", "rev-vdW-DF2 search for a saddle and its ends in our DFT code, with the learned potential PET-MAD choosing the steps (87 atoms): 1,405 s on 16 vCPUs (Intel Xeon).", "r²SCAN+rVV10 single point on a slab in our DFT code, with a search for lower electronic states, 2 runs (78 to 87 atoms): 187 to 267 s each on 16 vCPUs (AMD EPYC).", "optB88-vdW single point on a slab in our DFT code, with a search for lower electronic states, 2 runs (78 to 87 atoms): 75 to 102 s each on 16 vCPUs (AMD EPYC).", "RPBE single point on a slab in our DFT code, with a search for lower electronic states, 2 runs (78 to 87 atoms): 69 s each on 16 vCPUs (AMD EPYC, Intel Xeon).", "rev-vdW-DF2 force constants of an adsorbate by finite differences in our DFT code, 2 runs (87 atoms): 510 to 1,319 s each on 16 vCPUs (Intel Xeon)."]}